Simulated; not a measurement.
{"film": "amorphous Ga–Zn oxide (Ga:Zn = 1:1)", "defect": "an oxygen vacancy", "series": "Oxygen vacancies in amorphous Ga–Zn oxide (Ga:Zn = 1:1), from site to site", "method": "Plane-wave PAW DFT in our DFT code, at the one k-point (¼, ¼, ¼) and at the film's own fixed lattice. r²SCAN found the structures, with the middle of a smooth cutoff at 330 eV in the searches and then at 540 eV. HSE06, DD-PBE0 and HISS are single points at those structures, at 510 eV. DD-PBE0 has 1/ε∞ = 0.306 of exact exchange, by the film's calculated ε∞, and HISS is a double range-separated hybrid. An even number of electrons was relaxed without spin, and then tested for a lower magnetic state in r²SCAN, but in the hybrids only at saddles with a narrow gap. \"HSE06, relaxed\" is no single point, but has each structure converged again in HSE06. At each charge DFT relaxed starting structures about the site, and for a full shell that stayed there a learned potential proposed more. The lowest form at the site was taken, which needn't be the lowest in the cell. Where hops were searched, it then settled, step by step, into any lower minimum that it reaches with its electrons kept, either over less than 0.2 eV or, if that minimum is no hop away, by a way no higher than its lowest hop. Values are for the settled form unless they say otherwise. A vacancy lies at that O site of the perfect film which is left over when all O are matched to those by the least movement, so it can move while trapped electrons stay on some of the same metals. An ionised one often settles at another site, and its main level then includes that move. Annealing, which wasn't done, would let an ionised one find lower sites and the glass close up further about it, and so raise its levels. A formation energy has the Fermi level at the conduction edge, counts O from ½O₂ and H from ½H₂ at rest, and has Kumagai and Oba's correction for a charge's images. A level (q/q′) is the Fermi level at which those charges tie. Levels are counted from the same method's conduction edge in the perfect cell, with its atoms at rest, so a negative one is in the gap and a positive one in the band. That edge is at Γ, from a 2×2×2 mesh. Electrons that spread over more than a quarter of the atoms are the band's, and give no value. Atoms' shares and charges, lengths and harmonic wavenumbers are r²SCAN's. A free energy adds the ideal gas and three modes for each atom that comes or goes, and no other change in the film's vibrations or edges. To see whether the glass itself had relaxed, each full shell's form was undone, with any missing O put back in the best of up to 25 holes. A form one hop away wasn't, and may include such a gain. It's the end of one of the lowest few hops, and others may end lower. In, Ga and Zn count as bonded to O within 2.65, 2.35 and 2.5 Å, and to H within 2.45, 2.2 and 2.25. A bond to O is broken or made if it passes that by 0.15 Å on both sides. Coordinates are in Å from the O, the vacant site, the H or the middle of two H.", "film's_making": "The film is modelled by 8 cubic, periodic and stoichiometric cells of 162 atoms, with no surface and no hydrogen of their own. A learned potential cooled each from a melt, at 10 K/ps from 1,900 to 700 K, at no pressure. r²SCAN relaxed the cells to zero pressure, though a cube keeps a shear stress of about 1 GPa, and aged them: it put a vacancy (neutral, and +2) or a proton at each O, or a hydride beside each metal atom, relaxed, undid that and relaxed again, and kept any form that was over 0.04 eV lower with no O–O or metal–metal bond. A wider search can still find lower ones. A sputtered or ALD film isn't made so, and its structure may differ.", "known_errors": "At 34 sites r²SCAN's search was repeated with twice the effort and another seed. Of their 60 forms, 49 kept their energy within 0.05 eV. Seven came out lower, by up to 0.4 eV (about 30% of r²SCAN's gap), and four higher, by up to 0.75. Forms in five compositions were relaxed again in cells eight times as large, in r²SCAN at the lower cutoff and with no new search. Some bare vacancies then gave their electrons to the band, and fell by 0.4 to 1.5 eV (30% of r²SCAN's gap or more), so the small cell can hold forms that a film wouldn't. They were all three neutral ones whose filled level lay within 0.3 eV of the conduction edge, three of 13 from there to 0.7, and seven of nine at +1 within 0.6, but none of 13 deeper forms. With electrons kept at the defect, 39 levels moved by 0.05 eV (root mean square; 4% of that gap), and 81 formation energies by 0.06, but 20 others, in which more than five atoms move over 0.5 Å, by 0.18 (15%). At the same structures, 16 r²SCAN levels differed in VASP by 0.04 eV, and 40 formation energies by 0.07 (root mean squares; 3 and 5% of the gap). From each method's conduction edge, 29 levels lay on average 0.57 eV higher in r²SCAN than in the RPA with G₀W₀'s edge, and 0.40 higher in HSE06 (19 and 14% of G₀W₀'s gap). DD-PBE0's and HISS's differed from the RPA's by 2 and 5% of it (root mean squares), though their gaps are 17% wider. Where the ionised vacancy barely stays at its site, how far it settles depends on the search. ", "lab_check": "We found no measured thermodynamic level or formation energy of this defect in an amorphous film, so those and their trends with composition are unchecked. In crystalline ZnO, each method makes the vacancy deep, with no stable +1 charge, as is observed. Its filled level's depth there was 32% (1.0 eV) less than its absorption peak's energy in HSE06, which misses our bar of 0.8 eV, and 9 to 11% less in DD-PBE0 and HISS. With no bar set, 53 neutral vacancies' filled levels in amorphous InGaZnO₄ were compared with the mean optical depths of states in two sorts of transistor, which were put down to vacancies only by comparison with DFT. On average HSE06's were 17 and 31% too shallow, DD-PBE0's 36 and 13% too deep, and HISS's within 15%. HSE06's gap of amorphous InGaZnO₄ is 21% under measured ones, and DD-PBE0's and HISS's are 8 to 9% over.", "cell": {"atoms": "Ga36 Zn36 O90", "side_Å": 12.61, "film's_density_g/cm³": 5.17}, "site": "cell 1, site 151 (Ga2Zn2), an O that was chosen at random, apart from its cell's others", "that_O_in_the_perfect_film": {"its_metals_(and_how_many_O_each_has)": "Ga at 1.84 Å (4 O), Ga at 1.89 Å (4 O), Zn at 2.03 Å (4 O), Zn at 2.46 Å (4 O)", "Bader_charge_e": -1.33, "electron's_potential_energy_over_the_mean_at_O_eV": -0.32, "atoms_within_3.5_Å_xyz": "O 0.00 0.00 0.00; Ga -0.19 -1.78 -0.42; Ga -1.09 1.32 -0.80; Zn 1.70 0.68 -0.87; Zn -0.88 1.01 2.06; O 0.91 -2.41 0.90; O 0.30 2.04 -1.84; O -1.56 2.19 0.72; Zn 1.52 -0.98 2.25; O -2.42 0.37 -1.58; O 1.04 1.16 2.49; O 0.44 -2.35 -2.06; O -1.78 -2.54 -0.89; O 2.86 1.71 0.12; O 2.47 -0.42 -2.24; O -0.21 -1.22 3.13"}, "cell's_gap_eV": {"r²SCAN": 1.7, "HSE06": 2.92, "DD-PBE0": 4.19, "HISS": 3.87, "HSE06, relaxed": 2.95}, "calculated_static_permittivity_in_the_correction": 10.8, "charges": [{"charge": "+2", "starting_structures": "28, of which 3 went to another place or bonding", "film's_change": {"furthest_move": "O by 1.15 Å", "move_over_0.5_Å": "2 O and 3 Zn", "bonds_broken": "3 Zn–O", "bonds_made": "2 Ga–O and 1 Zn–O"}, "atoms_within_3.5_Å_xyz": "Ga -0.56 -1.57 -0.56; O -1.74 -0.07 -0.81; O 0.59 -2.02 0.80; Ga -1.24 1.73 -1.00; Zn 2.00 1.03 -1.10; O 0.44 2.02 -1.80; O -1.34 2.33 0.69; Zn -1.02 1.33 2.21; Zn 1.49 -0.88 2.26; O 0.93 1.20 2.49; O 0.31 -2.10 -2.11; O 2.95 1.55 0.34; O 2.53 -0.34 -2.29; O -1.82 -2.82 -0.90", "formation_energy_eV": {"r²SCAN": 4.82, "HSE06": 5.26, "DD-PBE0": 6.45, "HISS": 6.46, "HSE06, relaxed": 5.29}, "of_which_the_images'_correction_in_r²SCAN_eV": 0.44, "a_lower_form_one_hop_away": {"hop": "the vacancy moves", "barrier_in_r²SCAN_eV": 0.83, "formation_energy_eV": {"r²SCAN": 4.06, "HSE06": 4.57, "DD-PBE0": 5.75, "HISS": 5.83, "HSE06, relaxed": 4.6}}}, {"charge": "+1", "starting_structures": "4, of which 1 gave electrons to the conduction band", "trapped_electrons": {"of_the_highest_filled_level": "Ga with 3 O has 29% (and gains 0.51 e), Zn with 3 O has 13% (and gains 0.16 e)", "closest_of_those_metals": "Ga–Zn at 2.95 Å, against 3.13 in the perfect film"}, "film's_change": {"furthest_move": "O by 0.61 Å", "move_over_0.5_Å": "1 O and 1 Ga", "bonds_broken": "1 Zn–O", "bonds_made": "1 Ga–O"}, "trapped_electrons'_Kohn–Sham_level_eV": {"r²SCAN": -1.23, "HSE06": -1.96, "DD-PBE0": -3.1, "HISS": -2.61, "HSE06, relaxed": -1.89}, "formation_energy_eV": {"r²SCAN": 4.85, "HSE06": 5.03, "DD-PBE0": 5.68, "HISS": 5.85, "HSE06, relaxed": 5.05}, "of_which_the_images'_correction_in_r²SCAN_eV": 0.12}, {"charge": "0", "starting_structures": "39", "trapped_electrons": {"of_the_highest_filled_level": "Ga with 3 O has 13% (and gains 0.60 e), Ga with 3 O has 12% (and gains 0.60 e)", "closest_of_those_metals": "Ga–Ga at 2.51 Å, against 3.25 in the perfect film"}, "film's_change": {"furthest_move": "Ga by 0.46 Å"}, "atoms_within_3.5_Å_xyz": "Ga -0.88 0.93 -0.68; Ga -0.20 -1.49 -0.52; Zn 1.86 0.79 -1.09; O 0.84 -2.21 0.85; O -1.36 2.07 0.68; O 0.36 1.97 -1.81; Zn -0.98 1.19 2.28; Zn 1.51 -0.93 2.27; O -2.45 0.47 -1.54; O 1.00 1.17 2.49; O 0.48 -2.35 -2.04; O -1.73 -2.50 -0.90; O 2.86 1.58 0.21; O -0.24 -1.18 3.15; O 2.58 -0.46 -2.28", "trapped_electrons'_Kohn–Sham_level_eV": {"r²SCAN": -1.64, "HSE06": -2.53, "DD-PBE0": -3.69, "HISS": -3.24, "HSE06, relaxed": -2.5}, "formation_energy_eV": {"r²SCAN": 3.88, "HSE06": 3.71, "DD-PBE0": 3.82, "HISS": 4.09, "HSE06, relaxed": 3.71}}], "level_(+2/0)_from_the_conduction_edge_eV": {"r²SCAN": -0.47, "HSE06": -0.78, "DD-PBE0": -1.31, "HISS": -1.19, "HSE06, relaxed": -0.79}, "that_level_with_the_lower_forms_one_hop_away_eV": {"r²SCAN": -0.09, "HSE06": -0.43, "DD-PBE0": -0.96, "HISS": -0.87, "HSE06, relaxed": -0.44}, "stable_charge_at_the_conduction_edge,_before_any_hop": {"r²SCAN": "0", "HSE06": "0", "DD-PBE0": "0", "HISS": "0", "HSE06, relaxed": "0"}, "those_methods_agree_on_it": true, "levels_with_every_charge_at_the_chosen_site_eV": {"(+2/+1)": {"r²SCAN": 0.03, "HSE06": -0.23, "DD-PBE0": -0.77, "HISS": -0.6, "HSE06, relaxed": -0.24}, "(+1/0)": {"r²SCAN": -0.97, "HSE06": -1.32, "DD-PBE0": -1.86, "HISS": -1.77, "HSE06, relaxed": -1.34}}, "correlation_energy_U_there,_the_second_electron's_level_less_the_first's_eV": {"r²SCAN": -1.01, "HSE06": -1.1, "DD-PBE0": -1.09, "HISS": -1.16, "HSE06, relaxed": -1.09}, "notes": ["At charge +2, the film doesn't go back once the defect is undone, but in r²SCAN stays 0.22 eV over where it began."], "note_on_the_runs": "A run of rough relaxations has up to four, with the time of all and the steps of the longest.", "run_times": ["rough r²SCAN relaxations of a search, in our DFT code, 30 runs (161 to 162 atoms): 52 to 2,346 s each on 4 vCPUs (AMD EPYC, Intel Xeon).", "relaxations with a learned potential, and not DFT, 2 runs (161 atoms): 6 to 7 s each on one shared H100.", "r²SCAN relaxation and single point, in our DFT code, 5 runs (161 to 162 atoms): 185 to 335 s each on 8 vCPUs (Intel Xeon).", "single points in HSE06, DD-PBE0, HISS, with the search for lower states, in our DFT code, 4 runs (161 to 162 atoms): 41 to 97 s each on one H100.", "HSE06 relaxation and single point, in our DFT code, 4 runs (161 to 162 atoms): 22 to 42 s each on one H100.", "the molecule O₂ in each method, in our DFT code (2 atoms): 79 s on one H200.", "r²SCAN force constants by finite differences, in our DFT code (162 atoms): 268 s on 8 vCPUs (AMD EPYC).", "single points in r²SCAN, HSE06, DD-PBE0, HISS, with the search for lower states, in our DFT code (162 atoms): 133 s on one H100.", "single points in HSE06, with the search for lower states, in our DFT code (162 atoms): 36 s on one H100."]}